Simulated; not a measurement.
{"step": "Ti(N(CH3)2)2(NH2)(Cp)* → Ti(N(CH3)2)2(Cp)* + NH2*", "abbreviations": {"Cp": "cyclopentadienyl, C5H5"}, "face": "TiN(100)", "about": "Part of a network of reactions for the thermal atomic layer deposition of TiN on itself. The slab was cut from the crystal at rev-vdW-DF2's lattice (a = 4.230 Å), and is 6.4 Å thick, with its lowest 50% of atoms held and N and Ti outermost. In rev-vdW-DF2 it had the lowest surface energy of 6 endings with the film's own formula, of 6 low-index faces that aren't polar, each in its smallest cell. In rev-vdW-DF2's tests of this slab with Cl, CO and an adatom, a finer k-mesh than the energies' moved an energy of adsorption by up to 0.03 eV (1.4%), a wider cell (where the site was the same) by 0.010 eV (0.5%), and more held layers by 0.12 eV (6.2%), where the percentages are of those energies' mean size. Its low work function can bring the program's warning of density in the vacuum, but 7.5 Å more vacuum moved the energies of NH₃, NH₂ and Br by under 0.001 eV (0.1% of their binding). Vibrations are taken on a rigid slab, so by the reduced mass the stretch of a bond to one of its N, other than H's, can be a quarter or more too low.", "method": "Plane-wave PAW DFT in our DFT code. rev-vdW-DF2 made the structures and vibrations, from starts that learned potentials proposed, and r²SCAN+rVV10, optB88-vdW and RPBE are single points on those structures. optB88-vdW is close kin to rev-vdW-DF2, so their agreement shows little, and RPBE has no dispersion, so it binds large fragments too weakly. A star marks what is adsorbed. Each fragment is alone in its cell on a clean face, where a film that grows is crowded and rough. Energies are electronic, with no zero-point energy unless they say so. The slab is Ti60N60, with its lowest 60 atoms held, in a cell of 1.34 nm² by 27.5 Å, with a dipole correction. Its k-mesh is 2×2 shifted for structures and 2×2 shifted for energies, which are extrapolated from a Gaussian smearing of 0.2 eV. Each energy had a search for lower electronic states. rev-vdW-DF2's also tested for a magnet, and the other methods have spin only where it found one. Wavenumbers are with the slab held still, so by the reduced mass the stretch of a bond to one of its atoms is too low, by up to about half where that atom is much the lighter. Reactants and products are each at their lowest found, and apart, from runs that aren't among those timed here. Atoms count as bonded within 1.22 times the sum of their covalent radii plus 0.1 Å, and hollows of different stacking aren't told apart.", "search": "The learned potential PET-MAD began 18 scans and 40 guesses with the bonds half made, and refined the lowest, which it also tried at 24 other places. Another learned potential climbed from 32 copies of the lowest tops. DFT tried 2 of the lowest paths, and a lower one may exist. Moves between sites and conformers are taken to be faster than the step. One calculator jumped between all these structures, which is the likely cause of any warning on its trajectory's energy.", "known_errors": ["Against 15 barriers of small molecules on Ru, Rh, Ir and NiAl, derived from measurements (three are those of functionals that match molecular beams, one of them RPBE), the mean absolute error was 0.41 eV (46% of the mean size) in rev-vdW-DF2, 0.50 (55%) in r²SCAN+rVV10, 0.35 (39%) in optB88-vdW and 0.16 (18%) in RPBE. On average rev-vdW-DF2 put the 7 from the gas 0.56 eV (77%) too low, the 5 splittings on the surface 0.29 eV (31%) too low and the 3 recombinations 0.28 eV (22%) too high. In rev-vdW-DF2, 29 differences between them of over 0.2 eV (0.87 on average) were 58% off, and 86% had the right sign. So rev-vdW-DF2 missed our pass mark (0.2 eV and 25%, with differences under 50% off and 85% right in sign). RPBE met it. Trends between faces are barely tested. No measured case had a halogen, a precursor or a large ligand, or was on Mo or a silicide.", "In all 26 whole reactions that were checked against tabulated enthalpies (of metal halides, carbonyls and RuO₄), all four methods put the way from the gaseous precursor to the film too far uphill, by a mean 1.6 to 1.9 eV a molecule (47% to 57% of the mean size). Their spread doesn't show this error, and how it's shared among the steps is unknown.", "A random 162 steps were searched again on PET-MAD alone, about three times as hard and from another seed. In rev-vdW-DF2 its top was over 0.1 eV lower (about 14% of a typical barrier) in 24, and that much higher in 11. Only 10 of the lower ones were converged saddles that lead to the products, and those were at most 0.5 eV lower.", "As a test of the program alone, VASP made r²SCAN+rVV10 single points on the same structures for 1099 steps of smaller fragments without spin. Its barriers differed from our DFT code's by a mean 0.004 eV (0.6% of their mean size), and by at most 0.03."], "outcome": "The top is a saddle that was converged on DFT's forces, with a negative curvature along its mode. DFT relaxations from its two sides gave the structures before and after it. Those could stop at 0.05 eV/Å, so either may be a shelf and no true minimum.", "top_above_the_reactants_eV": {"rev-vdW-DF2": 0.95, "r²SCAN+rVV10": 0.85, "optB88-vdW": 0.94, "RPBE": 0.81, "range": "0.14 eV, 16% of their mean size (0.10 eV without RPBE)"}, "reaction_energy_eV": {"rev-vdW-DF2": 0.01, "r²SCAN+rVV10": 0.04, "optB88-vdW": 0.02, "RPBE": -0.15, "range": "0.19 eV, of values near zero (0.03 eV without RPBE)", "signs": "differ, but only by RPBE's"}, "rates": {"about": "By transition-state theory, at kT/h over the highest in free energy of the top and the two sides, with no tunnelling, diffusion or count of equivalent paths. Where two fragments meet, a constant is per site, and is to be multiplied by both coverages. The adsorbate's atoms vibrate harmonically on a rigid slab, with imaginary modes and those under 50 cm⁻¹ raised to that, which understates the entropy of what is loosely bound.", "°C": [200, 300, 400], "forward": {"rev-vdW-DF2_zero_point_change_to_the_top_eV": 0.03, "rev-vdW-DF2_prefactor_over_the_top_at_300_°C_per_s": "3.5e+12", "log10_rate_constant_per_s": {"rev-vdW-DF2": [2.1, 3.9, 5.2], "r²SCAN+rVV10": [3.2, 4.8, 6.0], "optB88-vdW": [2.2, 4.0, 5.3], "RPBE": [3.6, 5.1, 6.2], "range": [1.5, 1.2, 1.0], "range_without_RPBE": [1.1, 0.9, 0.8]}}, "backward": {"rev-vdW-DF2_zero_point_change_to_the_top_eV": 0.03, "rev-vdW-DF2_prefactor_over_the_top_at_300_°C_per_s": "5.9e+11", "log10_rate_constant_per_s": {"rev-vdW-DF2": [1.5, 3.3, 4.5], "r²SCAN+rVV10": [2.8, 4.4, 5.5], "optB88-vdW": [1.7, 3.4, 4.7], "RPBE": [1.3, 3.1, 4.4], "range": [1.5, 1.3, 1.1], "range_without_RPBE": [1.3, 1.1, 1.0]}}}, "in_rev-vdW-DF2": {"apart": {"Ti(N(CH3)2)2(NH2)(Cp)*": "Ti to 1 N and 4 Ti; N to 1 Ti (×3)", "Ti(N(CH3)2)2(Cp)*": "Ti to 1 N and 4 Ti; N to 1 Ti (×2)", "NH2*": "N to 1 Ti"}, "along_the_path": {"before": {"eV_against_the_top_on_the_structures_mesh": -0.46, "parting_Ti1–N30_Å": 2.17, "bonded": "Ti to 1 N and 3 Ti; N to 1 Ti (×3)"}, "top": {"eV_against_the_top_on_the_structures_mesh": 0.0, "parting_Ti1–N30_Å": 3.13, "bonded": "Ti to 1 N and 3 Ti; N to 1 Ti (×3)"}, "after": {"eV_against_the_top_on_the_structures_mesh": -0.99, "parting_Ti1–N30_Å": 5.18, "bonded": "Ti to 1 N and 4 Ti; N to 1 Ti (×3)"}}, "at_the_top": {"bonds_to_the_slab_Å": {"Ti1–N(s)": [2.17], "Ti1–Ti(s)": [3.01, 3.07, 3.42], "N6–Ti(s)": [2.22], "N15–Ti(s)": [2.2], "N30–Ti(s)": [2.0]}, "own_bonds_Å": {"Ti1–N6": 2.17, "C2–N6": 1.47, "N6–C7": 1.47, "Ti1–N15": 2.17, "C11–N15": 1.47, "N15–C16": 1.47, "Ti1–C20": 2.42, "Ti1–C22": 2.42, "C20–C22": 1.42, "Ti1–C24": 2.48, "C22–C24": 1.41, "Ti1–C26": 2.51, "C24–C26": 1.42, "Ti1–C28": 2.47, "C20–C28": 1.42, "C26–C28": 1.41}, "bader_charge_e": -0.65, "bader_charges_e": {"Ti1": 1.64, "C2": 0.32, "N6": -1.14, "C7": 0.31, "C11": 0.31, "N15": -1.13, "C16": 0.3, "C20": -0.13, "C22": -0.17, "C24": -0.14, "C26": -0.11, "C28": -0.13, "N30": -1.18}, "work_function_eV": {"clean": 3.18, "with_it": 3.15}, "d_band_centre_of_the_bonded_atoms_when_clean_eV": 0.79, "moment_of_the_cell_μB": 0.68, "largest_move_of_a_slab_atom_Å": 0.26, "wavenumbers_cm-1": "96i 65 82 93 109 133 154 162 170 191 198 209 215 222 233 241 247 261 280 295 309 324 353 362 374 426 435 460 479 504 513 533 546 587 593 763 773 791 829 835 860 887 899 906 1000 1007 1010 1031 1045 1058 1063 1072 1079 1086 1103 1110 1138 1184 1190 1255 1352 1364 1369 1375 1381 1388 1415 1418 1422 1433 1433 1434 1440 1449 1474 1481 1483 2746 2780 2853 2871 2888 2895 2907 2908 3005 3043 3053 3060 3118 3129 3146 3161 3185 3373 3513", "structure_Å": "Ti1 0.00 0.00 2.39; C2 2.07 2.40 2.79; H3 2.16 2.20 3.87; H4 2.87 1.85 2.28; H5 2.25 3.48 2.63; N6 0.75 2.03 2.27; C7 -0.17 3.05 2.81; H8 -0.08 3.11 3.92; H9 0.11 4.06 2.42; H10 -1.20 2.83 2.55; C11 1.69 -2.66 2.56; H12 0.74 -3.12 2.29; H13 2.53 -3.23 2.08; H14 1.86 -2.79 3.65; N15 1.76 -1.25 2.16; C16 3.06 -0.78 2.65; H17 3.86 -1.51 2.39; H18 3.08 -0.67 3.75; H19 3.33 0.19 2.21; C20 -1.34 0.50 4.35; H21 -1.96 1.39 4.32; C22 -1.72 -0.80 3.89; H23 -2.68 -1.11 3.52; C24 -0.62 -1.66 4.12; H25 -0.61 -2.73 3.91; C26 0.43 -0.90 4.69; H27 1.41 -1.27 4.98; C28 -0.01 0.43 4.83; H29 0.56 1.25 5.24; N30 -2.85 1.25 2.02; H31 -3.16 0.44 2.54; H32 -3.42 2.05 2.33; Ti(s) -1.52 -1.79 -0.09; Ti(s) 1.46 -1.06 -0.01; Ti(s) 0.67 1.88 0.06; N(s) -0.40 0.03 0.25; Ti(s) -2.29 1.16 0.10"}}, "notes": ["Whatever has over nine atoms other than H is in a wider cell than the rest. Each energy is taken against its own cell's clean slab."], "run_times": ["a search for a fragment's poses with the learned potential PET-MAD (152 atoms): 1,350 s on 16 vCPUs (Intel Xeon).", "a search for a step's saddles with the learned potential PET-MAD (152 atoms): 2,308 s on 16 vCPUs (Intel Xeon).", "rev-vdW-DF2 search for a saddle and its ends in our DFT code, with the learned potential PET-MAD choosing the steps (152 atoms): 4,096 s on 16 vCPUs (AMD EPYC).", "rev-vdW-DF2 relaxation of a slab in our DFT code (120 atoms): 53 s on 16 vCPUs (AMD EPYC).", "rev-vdW-DF2 single point on a slab in our DFT code, with a search for lower electronic states, 3 runs (120 to 152 atoms): 42 to 694 s each on 16 vCPUs (AMD EPYC).", "r²SCAN+rVV10 single point on a slab in our DFT code, with a search for lower electronic states, 2 runs (120 to 152 atoms): 413 to 514 s each on 16 vCPUs (AMD EPYC, Intel Xeon).", "optB88-vdW single point on a slab in our DFT code, with a search for lower electronic states, 2 runs (120 to 152 atoms): 58 to 501 s each on 16 vCPUs (AMD EPYC).", "RPBE single point on a slab in our DFT code, with a search for lower electronic states, 2 runs (120 to 152 atoms): 42 to 313 s each on 16 vCPUs (AMD EPYC, Intel Xeon).", "searches for saddles and their ends with a learned potential, and not DFT (152 atoms): 31 s on one shared H100.", "rev-vdW-DF2 force constants of an adsorbate by finite differences in our DFT code, 6 runs (152 atoms): 1,400 to 2,525 s each on 16 vCPUs (AMD EPYC, Intel Xeon)."]}